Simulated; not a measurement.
{"formula": "HfTa5C4", "space_group": "C2/m", "property": "surface energy and work function", "of": {"face": "(0 0 1)", "termination": "half a plane of Ta, with Ta at 1.05 Å and C at 1.46 Å beneath it as cut"}, "method": {"name": "r²SCAN on a slab", "program": "dft", "known_error": "In our r²SCAN tests, work functions were 0.2 eV too low on average and up to 0.7 (37 faces of 16 crystals), and five elements' mean surface energies within 21% of measurement; compounds' are untested."}, "notes": ["The surface stress is rough: in our test on one face of a metal, it went from 0.8 to 1.9 N/m with the mesh and the thickness.", "The cut leaves half of one plane on each side, and a face that ends in a whole plane can have very different values.", "The cut breaks 41.8 Ta–Ta (3.13 to 3.24 Å), 9.3 Ta–C (2.18 Å) and 4.6 Hf–Ta (3.14 Å) bonds per nm², for the two new faces together.", "The slab is bare and stoichiometric. A learned potential (PET-OMat) chose its cut and starting positions, from which r²SCAN relaxed it. A reconstruction may have been missed, and no other thickness was tried.", "The values leave out spin–orbit coupling."], "structure": {"cell": {"a": 13.739, "b": 3.132, "c": 6.286, "beta": 103.97}, "sites": [["Hf", "2a", 0, 0, 0], ["Ta", "2c", 0, 0, 0.5], ["Ta", "4i", 0.332, 0, 0.672], ["Ta", "4i", 0.3347, 0, 0.1577], ["C", "4i", 0.169, 0, 0.086], ["C", "4i", 0.496, 0, 0.7401]], "relaxed_in": "r²SCAN", "starting_structure": "a calculated one from the Alexandria database", "slab": {"atoms": 60, "thickness_A": 18.3, "surface_cell": {"a": 6.26, "b": 7.05, "gamma": 77.2}}}, "values": {"surface_energy_J_per_m2": 3.11, "work_function_eV": 3.44, "tensile_surface_stress_averaged_over_directions_N_per_m": 1.2, "outer_atoms_move_out_from_slab_middle_A": {"Ta": -0.18}}, "ground_state": {"method": "r²SCAN", "program": "dft", "energy_above_hull_meV_per_atom": 107, "magnetic_order": "none"}, "notes_on_the_results": {"notes": ["Another cut of this face gives 3.28 J/m², as the mean of its two sides."]}, "run_times": {"this_property": ["The learned potential PET-OMat, first guess at the structure, which DFT may not use (10 atoms): 12 s on 4 vCPUs (AMD EPYC).", "The learned potential PET-OMat, screening and relaxations of candidate slabs, 4 runs (at most 112 atoms): from 43 s (1 face) to 4.8 min (17 faces) on 16 vCPUs, summing to 8.2 min.", "r²SCAN relaxation in a fixed cell, 3 runs (cell with vacuum): from 17 s (20 atoms, 72 k-points, 5 steps) to 2.1 min (60 atoms, 30 k-points, 7 steps) on 16 vCPUs, summing to 3.5 min.", "r²SCAN relaxation in a fixed cell (60 atoms, 36 k-points, cell with vacuum, 5 steps): 7 s on one H100 GPU.", "r²SCAN single point, 6 runs: from 44 s (20 atoms, 819 k-points) to 2.0 min (60 atoms, 72 k-points, cell with vacuum) on 16 vCPUs, summing to 7.4 min.", "r²SCAN single point (10 atoms, 1,620 k-points): 2.8 min on 4 vCPUs (Intel Xeon Platinum 8488C).", "r²SCAN single point (20 atoms, 792 k-points): 5 s on one H100 GPU.", "Together these used 5.3 vCPU-hours and 12 s of an H100.", "These runs were for 4 cuts of its faces together."]}}